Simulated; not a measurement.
{"formula": "Mg2SnGeP4", "space_group": "I-4", "property": "point defect", "of": {"defect": "Sb on Sn's site"}, "method": {"name": "DD-RSH-CAM supercell at one k-point, with the atoms held where r²SCAN left them after a search in PBEsol, and corrected for its size", "program": "VASP 6.6.1, with our DFT code for the band gap and the permittivities, and pydefect 0.10.1 for the correction", "known_error": "Seventeen donors' levels were 0.19 eV from measured ones on average, but the six deeper than 0.1 eV were 0.4 off and the worst 1.7."}, "notes": ["Charges from +1 to −1 were calculated, in a supercell of 48 atoms whose images lie 10.8 Å apart. There, at one mean-value k-point, away from Γ, VASP relaxed ten defect structures with PBEsol, and then, with r²SCAN, the best at each charge that the defect held. A relaxation stops, often at its first step in the second functional, once it is predicted to gain under 4 meV more in the first or 8 meV in the second, and that gain is counted. One that runs out of steps may have up to 50 meV left. The size correction (after Kumagai and Oba) uses a static permittivity of 10.5 to 11.1 by axis.", "VASP then ran DD-RSH-CAM on three of the defect's structures and on the perfect cell, with the atoms held. Those are the states that were stable in r²SCAN or might become so, and the hybrid hasn't tested any other charge. The valence-band top is the perfect cell's highest level, moved by r²SCAN's step from its k-point to the true top, and the gap of 2.4 eV is DD-RSH-CAM's by our DFT code. These values leave out spin–orbit coupling, which hardly changes the ground state's gap. DD-RSH-CAM's share of exact exchange falls from 100% at short range to 12% at long range, which is the inverse of the crystal's electronic permittivity, and is half way between at 0.4 Å.", "Only the nearest neighbours are listed, so longer bonds may be left out.", "The remaining notes are on the crystal's structure and ground state.", "The gap in r²SCAN is typically 20 to 30% too narrow, by our tests."], "structure": {"cell": {"a": 5.827, "c": 11.085}, "sites": [["Mg", "2a", 0, 0, 0], ["Mg", "2c", 0, 0.5, 0.25], ["Sn", "2b", 0, 0, 0.5], ["Ge", "2d", 0, 0.5, 0.75], ["P", "8g", 0.2329, 0.2652, 0.6309]], "relaxed_in": "r²SCAN", "starting_structure": "a calculated one from the Open Quantum Materials Database"}, "values": {"host_band_gap_eV": 2.41, "stable_charges": [1, 0, -1], "transition_levels": [{"charges": "+1/0", "above_valence_band_eV": 1.85, "below_conduction_band_eV": 0.56}, {"charges": "0/-1", "above_valence_band_eV": 2.1, "below_conduction_band_eV": 0.31}]}, "ground_state": {"method": "r²SCAN", "program": "our DFT code", "energy_above_hull_meV_per_atom": 7, "magnetic_order": "none"}, "notes_on_the_results": {"notes": ["As the Fermi level rises through the gap, the defect's charge goes from +1 to 0, then −1. (+1/0) lies 1.85 eV above the valence-band top and 0.56 eV below the conduction-band bottom. (0/−1) lies 2.10 eV above the valence-band top and 0.31 eV below the conduction-band bottom.", "Counting from the valence-band top, the study from r²SCAN's energies, in HSE06's gap of 2.3 eV, has (+1/0) at 1.57 eV; (0/−1) at 1.91 eV. That puts (+1/0) 0.70 eV and (0/−1) 0.37 eV below HSE06's conduction-band bottom.", "At a charge of +1, it has 4 P at 2.51 Å, where Sn had 4 P at 2.52 Å. At a charge of 0, with one unpaired electron and 73% of the atoms' spin on three P and one Sb, it has 4 P at 2.57 to 2.62 Å, where Sn had 4 P at 2.52 Å. At a charge of −1, it has 4 P at 2.58 to 2.69 Å, where Sn had 4 P at 2.52 Å, and lies 0.4 Å off the site."]}, "run_times": {"this_property": ["Our DFT code, r²SCAN DFPT permittivity and Born charges with their ground state (8 atoms, 75 k-points, 7×7×7 k-mesh for the density and further k-points of its own for the field's response): 30 s on 16 vCPUs (AMD EPYC).", "Our DFT code, RPA@r²SCAN dielectric matrix at one q-point with its ground state (8 atoms, 4 k-points, 785 empty bands, 150 eV screening cutoff): 17 s on 16 vCPUs (AMD EPYC).", "Our DFT code, DD-RSH-CAM single point (8 atoms, 4×4×4 k-mesh): 33 s on 16 vCPUs (AMD EPYC).", "Our DFT code, DD-RSH-CAM's screened stand-in single point with band energies (8 atoms, 4×4×4 k-mesh, bands at 2 k-points): 51 s on 16 vCPUs (AMD EPYC).", "Our DFT code, r²SCAN single point (8 atoms, 4×4×4 k-mesh): 5 s on 4 vCPUs (Intel Xeon 6975P-C).", "Our DFT code, HSE06 single point with band energies (8 atoms, 4×4×4 k-mesh, bands at 2 k-points): 51 s on 16 vCPUs (AMD EPYC).", "Our DFT code, r²SCAN single point with band energies (8 atoms, 5×5×5 k-mesh, bands at 4 k-points): 8 s on 4 vCPUs (AMD EPYC).", "Our DFT code, r²SCAN DFPT Γ-point phonons, permittivity and Born charges with their ground state (8 atoms, 75 k-points, 7×7×7 k-mesh for the density and further k-points of its own for the field's response): 69 s on 4 vCPUs (AMD EPYC 9R45).", "pydefect, finite-size charge corrections, 16 runs: 2 to 3 s each on 4 vCPUs, summing to 36 s.", "Its runs, timed or not, include those on the perfect crystal, and the semilocal search for the defect's structures."]}}